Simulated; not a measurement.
{"formula": "TbInO3", "space_group": "P6_3cm", "property": "relaxed structure and ground state", "method": {"name": "r²SCAN", "program": "our DFT code", "in_general": "The crystal is relaxed with density functional theory in our DFT code, a plane-wave PAW code, using r²SCAN, a meta-GGA functional, with spin. DFT starts from a learned potential's guess (PET-MAD or PET-OMat) where that lies near the starting structure, and from the starting structure too where the guess goes far. A few collinear magnetic orders are tried wherever a moment survives, and the relaxation keeps the starting symmetry unless such an order lowers it. All this is at 0 K, for perfectly ordered crystals, without zero-point energy, spin–orbit coupling, a Hubbard U or long-range dispersion forces.", "caveats": ["Holding 4f in the core leaves false steps in formation energy. Beyond La's own error against measurement, our sesquioxides in plain r²SCAN are bound too weakly by 0.4 eV for each Pr, 0.25 for Nd and 0.1 for Sm, and too strongly by up to 0.1 for Tb to Er and 0.2 for Tm.", "The steps are smaller in alloys. The energy above competing phases mostly cancels these steps. A frozen 4f shell overstates the lanthanides' contraction. In our r²SCAN tests against measured cells, insulators' volumes were typically 2% too large with Pr or Nd and 1 to 2% too small with Dy to Tm, against 0.5% too large with Y, La or Lu.", "Tb's filled 4f level can really lie above the anions' bands, and narrow the gap greatly. Tb₂O₃'s measured optical gap is 3.8 eV (quoted by Gillen et al., arXiv:1208.0503), while in our test HSE06 gave 5.1 with that shell frozen.", "Our PAW files hold the 4f electrons of Tb in the core, as those of a trivalent ion, so its 4f moments and levels are left out unless a method treats that shell by name."]}, "notes": ["Tb is calculated as trivalent, with its 4f electrons held in the core, so their moment and levels are left out. Its PAW file is pslibrary's, regenerated by Quantum ESPRESSO 7.5's atomic code with an added f projector that was set by agreement with VASP.", "Holding 4f in the core leaves false steps in formation energy. Beyond La's own error against measurement, our sesquioxides in plain r²SCAN are bound too weakly by 0.4 eV for each Pr, 0.25 for Nd and 0.1 for Sm, and too strongly by up to 0.1 for Tb to Er and 0.2 for Tm. Gd's and Lu's, with 4f in the valence, are 0.15 and 0.2 too weak on that scale. The steps are smaller in alloys. The energy above competing phases mostly cancels these steps. A frozen 4f shell overstates the lanthanides' contraction. In our r²SCAN tests against measured cells, insulators' volumes were typically 2% too large with Pr or Nd and 1 to 2% too small with Dy to Tm, against 0.5% too large with Y, La or Lu. Tb's filled 4f level can really lie above the anions' bands, and narrow the gap greatly. Tb₂O₃'s measured optical gap is 3.8 eV (quoted by Gillen et al., arXiv:1208.0503), while in our test HSE06 gave 5.1 with that shell frozen."], "values": {"volume_Å3_per_atom": 14.12, "density_g_per_cm3": 7.57, "band_gap_eV": 2.59, "least_direct_gap_eV": 2.77, "magnetic_order_without_4f_moments": "none"}, "structure": {"cell": {"a": 6.312, "c": 12.279}, "sites": [["Tb", "2a", 0, 0, 0], ["Tb", "4b", "1/3", "2/3", 0.0374], ["In", "6c", 0.3335, 0, 0.2712], ["O", "2a", 0, 0, 0.3027], ["O", "4b", "1/3", "2/3", 0.2429], ["O", "6c", 0.3053, 0, 0.1004], ["O", "6c", 0.3626, 0, 0.4402]], "relaxed_in": "r²SCAN", "starting_structure": "a measured one from the Crystallography Open Database", "before_relaxation": {"space_group": "P6_3cm", "cell": {"a": 6.309, "c": 12.307}, "sites": [["Tb", "2a", 0, 0, 0], ["Tb", "4b", "1/3", "2/3", 0.0321], ["In", "6c", 0.334, 0, 0.2688], ["O", "2a", 0, 0, 0.3], ["O", "4b", "1/3", "2/3", 0.246], ["O", "6c", 0.317, 0, 0.1001], ["O", "6c", 0.3654, 0, 0.4367]]}}, "measured": ["Measured at an unlisted temperature: a = 6.309 Å and c = 12.307 Å (Min et al., Crystals, 2023; COD 1568586). The relaxed volume is 0.1% smaller. In the measured cell, the relaxed fractional coordinates put every atom within 0.08 Å of its measured place."], "notes_on_the_results": {"notes": ["Relaxed TbInO₃: space group P6_3cm, 30 atoms in the primitive cell, 14.12 Å³ per atom, 7.57 g/cm³", "Neighbours: Tb1 and Tb2 have 7 O at 2.29 to 2.52 Å. In has 5 O at 2.08 to 2.14 Å [InO₅ trigonal bipyramid]. O1 and O2 have 3 In at 2.13 to 2.14 Å and 1 Tb at 2.42 to 2.52 Å. O3 and O4 have 1 In at 2.08 to 2.10 Å and 3 Tb at 2.29 to 2.40 Å. The shortest Tb–In distance is 3.51 Å, In–In 3.64 Å and Tb–Tb 3.64 Å.", "Formation energy: −2.865 eV per atom, from hcp Tb (space group P6_3/mmc; taken without spin, though weak 5d moments would lower it by about 20 meV per atom), tetragonal In (space group I4/mmm) and O₂ molecules.", "Magnetism: no moments survive from a start with parallel spins. Tb's 4f moment is left out, since its 4f electrons are held in the core.", "Band gap (r²SCAN): 2.59 eV, indirect, from a point near k = (0.38, 0, 0) to Γ. The least direct gap is 2.77 eV, at Γ. Here k is in the reciprocal axes of the conventional cell."]}, "run_times": {"this_calculation": ["The learned potential PET-OMat, first guess at the structure, which DFT may not use (30 atoms): 9 s on 4 vCPUs (AMD EPYC).", "Our DFT code, r²SCAN single point, 2 runs (30 atoms): 23 s (32 k-points, spin-polarised) and 27 s (108 k-points) on 4 vCPUs (AMD EPYC).", "Our DFT code, r²SCAN relaxation (30 atoms, 32 k-points, 5 steps): 8 s on 16 vCPUs (AMD EPYC).", "Our DFT code, r²SCAN single point with band energies (30 atoms, 32 k-points, bands at 40 k-points): 33 s on 16 vCPUs (AMD EPYC).", "Our DFT code, r²SCAN single point with band energies (30 atoms, 32 k-points, bands at 13 k-points): 19 s on 4 vCPUs (AMD EPYC).", "Together these used 16 vCPU-minutes."]}}